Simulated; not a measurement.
{"formula": "NbIrCuGa", "space_group": "F-43m", "property": "relaxed structure and formation energy", "method": {"name": "r²SCAN", "program": "dft", "known_error": "On alloys and other crystals with few anions or none in our tests, it missed measured formation enthalpies by 0.05 eV per atom and volumes by 1.5% on average. Its competing phases and elements may have used any of our builds. Put on one zero, their energies agreed within 0.13 meV per atom in nine of ten, but about one magnetic run in fifty ended in another state."}, "notes": ["A learned potential took the relaxation's first steps, and DFT finished it. No distortion of lower symmetry was looked for, except any that an order of spins or orbitals brings, so the crystal may be unstable against one.", "The values with spin–orbit coupling rest on a further run, with no atom moved. All the others leave it out.", "The hull is built from a list of measured and predicted phases of these elements, in the same method. Most of those were relaxed by a learned potential and then loosely by DFT, which in a few left the potential's cell as it was.", "In our tests the cohesive energies of 22 transition metals missed by 0.4 eV per atom on average, and a compound carries its elements' errors in proportion.", "The formation energy is relative to bcc Nb, fcc Ir, fcc Cu and α-Ga.", "Our list of phases has no other structure of this formula, so none was compared.", "In an intermetallic compound, boride, carbide or silicide of a transition metal, the gap in r²SCAN can be too wide as well as too narrow."], "caution": "Some of these results are doubtful; see the notes after them.", "values": {"formation_energy_eV_per_atom": -0.392, "energy_above_hull_meV_per_atom": 85, "cohesive_energy_eV_per_atom": 5.46, "band_gap_eV": 0.34, "gap_is_direct": false, "least_direct_gap_eV": 1.1, "density_g_per_cm3": 11.88, "volume_Å3_per_atom": 14.62, "magnetic_order": "none", "formation_energy_with_spin_orbit_eV_per_atom": -0.388, "band_gap_with_spin_orbit_eV": 0.32, "least_direct_gap_with_spin_orbit_eV": 0.98, "dimensions_of_bonding": 3, "is_polar": false, "nearest_neighbours_Å": {"Ir–Ga": 2.67, "Nb–Cu": 2.67, "Nb–Ir": 2.67}, "neighbours": {"Nb": "4 Ir at 2.67 Å, 4 Cu at 2.67 Å and 6 Ga at 3.08 Å", "Ir": "4 Nb at 2.67 Å, 4 Ga at 2.67 Å and 6 Cu at 3.08 Å", "Cu": "4 Nb at 2.67 Å, 4 Ga at 2.67 Å and 6 Ir at 3.08 Å", "Ga": "4 Ir at 2.67 Å, 4 Cu at 2.67 Å and 6 Nb at 3.08 Å"}, "lowest_mixture_of_other_formulas": [{"formula": "NbIrGa", "space_group": "P-62m", "share_of_atoms": 0.75, "formation_energy_eV_per_atom": -0.635, "structure_is_from": "OQMD"}, {"formula": "Cu", "share_of_atoms": 0.25}], "energy_above_that_mixture_meV_per_atom": 85}, "structure": {"cell": {"a": 6.161}, "sites": [["Nb", "4a", 0, 0, 0], ["Ir", "4c", 0.25, 0.25, 0.25], ["Cu", "4d", 0.75, 0.75, 0.75], ["Ga", "4b", 0.5, 0.5, 0.5]], "relaxed_in": "r²SCAN", "before_relaxation": {"source": "a calculated one from the Open Quantum Materials Database", "space_group": "F-43m", "cell": {"a": 6.208}, "sites": [["Nb", "4a", 0, 0, 0], ["Ir", "4c", 0.25, 0.25, 0.25], ["Cu", "4d", 0.75, 0.75, 0.75], ["Ga", "4b", 0.5, 0.5, 0.5]]}}, "notes_on_the_results": {"notes": ["With a gap as narrow as this crystal's, r²SCAN can put the wrong valley lowest, as it does in Ge.", "No moments survive from a start with parallel spins.", "The band gap is indirect, from L to X. The least direct gap lies at a point near k = (0.67, 0.67, 0). Here k is in the reciprocal axes of the conventional cell."]}, "run_times": {"relaxation_and_ground_state": ["The learned potential PET-MAD, first guess at the structure, which DFT may not use (4 atoms): 13 s on 4 vCPUs (Intel Xeon).", "r²SCAN single point, 4 runs (4 atoms): from 6 s (9×9×9 k-mesh) to 11 s (6×6×6 k-mesh, spin-polarised) on 4 vCPUs (Intel Xeon), summing to 32 s.", "r²SCAN relaxation (4 atoms, 7×7×7 k-mesh, 4 steps): 10 s on 4 vCPUs (Intel Xeon).", "r²SCAN single point with band energies, 2 runs (4 atoms, 7×7×7 k-mesh): 6 s (bands at 13 k-points) and 8 s (bands at 74 k-points) on 4 vCPUs (Intel Xeon).", "r²SCAN+SOC single point with band energies (4 atoms, 6×6×6 k-mesh, bands at 10 k-points): 9 s on 4 vCPUs (Intel Xeon).", "Together these used 5.2 vCPU-minutes."]}}